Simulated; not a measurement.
{"formula": "NiPdIn4", "space_group": "I4/mcm", "property": "plasma frequency and Fermi velocity", "method": {"name": "r²SCAN", "program": "The DFT code and BoltzTraP2 26.3.1", "known_error": "In our tests on 28 metals, its plasma frequencies missed the measured ones by 13% in the median and were mostly too high, most of all in the magnets Fe and FeSn, at 1.7 and 2.6 times the measured."}, "notes": ["BoltzTraP2 interpolated the bands from 1452 irreducible k-points. The sums over the Fermi surface are at 300 K, without spin–orbit coupling. The plasma frequency is Drude's, unscreened. All electrons are taken to have one mean free path λ, which isn't calculated. Correlations that make electrons heavier are left out."], "structure": {"cell": {"a": 6.378, "c": 11.6}, "sites": [["Ni", "4a", 0, 0, 0.25], ["Pd", "4c", 0, 0, 0], ["In", "16l", 0.1771, 0.6771, 0.1327]], "relaxed_in": "r²SCAN", "starting_structure": "a calculated one from the Alexandria database"}, "values": {"plasma_frequency_eV": 5.81, "rms_fermi_velocity_1e5_m_per_s": 7.74, "resistivity_times_mean_free_path_1e-16_ohm_m2": 12.0, "lowest_plasma_frequency_eV": 4.94, "highest_plasma_frequency_eV": 6.2, "resistivity_times_mean_free_path_along_best_axis_1e-16_ohm_m2": 11.0, "resistivity_times_mean_free_path_along_worst_axis_1e-16_ohm_m2": 14.7}, "ground_state": {"method": "r²SCAN", "program": "dft", "energy_above_hull_meV_per_atom": 72, "magnetic_order": "none"}, "notes_on_the_results": {"notes": ["The plasma frequency is 6.20 eV in the ab plane and 4.94 along c, with a root mean square of 5.81. On their own k-mesh, these sums have 0.42 states per eV and atom at the Fermi level.", "The resistivity times λ is 11.0 × 10⁻¹⁶ Ω m² in the ab plane and 14.7 along c, with a harmonic mean of 12.0."]}, "run_times": {"this_property": ["r²SCAN single point with band energies (12 atoms, 200 k-points, bands at 39 k-points): 23 s on 4 vCPUs (Intel Xeon).", "r²SCAN single point with band energies, 9 runs (12 atoms, 200 k-points): from 10 s (bands at 219 k-points) to 57 s (bands at 528 k-points) on 16 vCPUs, summing to 4.3 min.", "BoltzTraP2, band interpolation and Boltzmann transport, 5 runs (12 atoms, 7 bands): from 8 s (39 irreducible k-points) to 20 s (1,452 irreducible k-points) on 4 vCPUs (Intel Xeon), summing to 59 s.", "Together these used 75 vCPU-minutes."]}}